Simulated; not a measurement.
{"property": "adsorption energy", "adsorbate": "tBuCOOH", "adsorbate_name": "pivalic acid", "adsorbate_formula": "C5H10O2", "surface": "dried amorphous SiO₂, with strained, exposed Si and 1.4 free OH per nm²", "series": ["Adsorption of the carboxylic acids, RCOOH, on dried amorphous SiO₂, with strained, exposed Si and 1.4 free OH per nm², changing the group R", "Adsorption of tBuCOOH on amorphous SiO₂, changing how the surface is ended"], "definition": "The energy of the slab with one adsorbate, less those of the relaxed clean slab and the free adsorbate, so that a negative one means binding. It has no zero-point, thermal or spin–orbit term.", "method": "Plane-wave PAW DFT, with a dipole correction and Gaussian smearing of 0.01 eV, extrapolated to none. r²SCAN+rVV10 relaxed the slabs at a cutoff of 570 eV with the Γ point. rev-vdW-DF2, RPBE-D3, HSE06-D3 and ωB97M-V are self-consistent single points on those structures, at 510 eV (570 for ωB97M-V). D3 is the dftd3 library's, with zero damping for RPBE and Becke–Johnson damping for HSE06. The free adsorbate is in a box, at Γ, relaxed from a conformer that the learned potential OrbMol chose. The DFT code's cutoffs are the middle of a smooth edge, and its single points have its search for lower electronic states. The slab's runs have no spin, and that with the adsorbate was tested for a magnetic state.", "slab": "The slab was cut from a glass that the learned potential PET-MAD-S 1.6 quenched from the melt, and that r²SCAN+rVV10 relaxed to zero stress. Its lower part is held, and the cut bonds there are capped with H or OH. That potential chose which silanols to condense, and annealed the top, and r²SCAN+rVV10 then chose among several forms. Its cell has 58 O, 29 Si and 8 H, and one adsorbate on one side, which is 0.69 per nm².", "search": "The learned potential PET-MAD with D3 and another learned potential proposed poses from 240 starts and 48 further moves. DFT took a few steps in 13 trials, and went on to relax 7. The search was for the whole molecule, and didn't look for its reactions, whose products may lie much lower. Starts were put in contact, so a barrier may lie between the gas and a structure here.", "known_errors": "Against 14 measured energies of small molecules on hydroxylated silica, r²SCAN+rVV10 failed our check. It missed them by 0.51 eV on average (95% of their mean), mostly binding too strongly, and changes between like cases by 0.30 eV (326%). The other methods' errors in the energies were 83% in rev-vdW-DF2, 78% in RPBE-D3, 101% in HSE06-D3 and 93% in ωB97M-V. All but one of those cases set a powder against the best site of a small patch of glass, which has deep hollows and strained Si. They leave out additions across a Si–O bond, by a rule made after the first results. On quartz, the one crystal, r²SCAN+rVV10's error was 5%. In 76 adsorptions of molecules on silicon and, less often, its oxide and nitride, mostly weak ones, the mean differences from our values corrected to CCSD(T) were 8% (0.05 eV) for r²SCAN+rVV10, 10% for rev-vdW-DF2, 12% for ωB97M-V, 15% for RPBE-D3 and 17% for HSE06-D3. In 70 random cases, two searches that were at least as thorough as this one differed by over 0.05 eV in five (by up to 1.2 eV, or about 50%), and in a sixth only one of them found a minimum with the molecule whole. So a lower structure is missed in a few per cent or more. In 25 cases, 1.3 to 2 times the area moved the energy by 0.02 eV on average (1%), and 0.19 at most. In 27 cases on nine crystalline faces, a slab half as thick again moved it by 0.01 eV on average (1%) and 0.08 at most, but on rutile TiO₂(110) the thickness moved it by up to 0.3 eV (12%). ", "notes": ["This is one patch of 1.5 nm² of one glass, whose sites differ from each other and from other patches'. It has strained small rings, and hollows about 5 Å deep. Its two silanols are a vicinal pair, with no hydrogen bond. One top Si is strongly flattened, and may be unusually reactive.", "The energies here count from a higher, metastable form."], "lower_product_from_another_start": {"about": "So in r²SCAN+rVV10 the whole adsorbate is at best metastable. The barrier to this wasn't calculated and may be high, and other products may lie lower.", "binding": "It is split into C5H9O2 (bonded to the surface's Si) and H (bonded to the surface's O). Within the adsorbate 1 O–H bond opened. Within the slab 1 Si–O bond opened."}, "in_r²SCAN+rVV10": {"geometry": {"about": "A bond here is a distance within 0.4 Å of the sum of two covalent radii, or 0.3 Å with H.", "binding": "1 of its O is bonded to 1 Si of the surface. It donates 1 hydrogen bond and accepts 1 hydrogen bond.", "bonds_to_the_surface": {"adsorbate O (which had bonds to 1 C) to surface Si (which had bonds to 4 O)": {"ang": [1.78], "bond_index_ICOBI": [0.5]}}, "hydrogen_bonds_ang": [{"adsorbate O–H···O": 1.39}, {"surface O–H···O": 2.17}], "height_of_its_lowest_O_over_the_outermost_O_ang": -0.2, "its_most_changed_bonds_free_and_adsorbed_ang": {"O–H": [[0.968, 1.072]], "C–O": [[1.357, 1.285], [1.205, 1.266]], "C–C": [[1.525, 1.548], [1.519, 1.501], [1.535, 1.528], [1.535, 1.529]]}, "largest_move_in_the_slab_but_for_H_ang": {"O": 0.5}, "shortest_distance_to_its_periodic_images_ang": 8.1}, "parts_of_the_energy_eV": {"straining_the_slab": 1.24, "straining_the_adsorbate": 0.47, "joining_the_two_in_those_shapes": -3.47}, "rVV10's_term_within_the_whole_eV": -0.34, "bader_charges_e": {"net_on_the_adsorbate's_atoms": -0.03, "at_its_closest_bonds_before_and_after": {"adsorbate O (which had bonds to 1 C)": [-1.23, -1.36], "surface Si (which had bonds to 4 O)": [3.31, 3.34]}}, "dipole_of_the_free_adsorbate_debye": 1.76, "shift_of_the_vacuum_level_on_adsorption_eV": -0.75, "other_relaxed_structures": [{"binding": "No atom of it is within bonding distance of the surface. It donates 1 hydrogen bond and accepts 1 hydrogen bond. Within the slab 1 Si–O bond formed.", "energy_from_the_same_zero_eV": -0.99}], "structure": {"about": "In Å, from the slab's nearest atom, with z along the outward normal.", "cell_ang": [[12.048, 0.0, 0.0], [-0.184, 12.041, 0.0], [0.0, 0.0, 31.0]], "adsorbate": ["C 0.43 -1.08 5.18", "C 1.40 -0.54 4.13", "C 2.45 -1.61 3.78", "C 2.09 0.74 4.61", "C 0.68 -0.30 2.83", "O -0.25 -1.09 2.49", "O 1.10 0.65 2.07", "H -0.05 -2.00 4.85", "H -0.35 -0.35 5.41", "H 0.98 -1.28 6.10", "H 3.03 -1.84 4.68", "H 1.98 -2.53 3.44", "H 3.14 -1.26 3.01", "H 1.36 1.54 4.80", "H 2.60 0.53 5.55", "H 2.82 1.10 3.89", "H 0.66 0.53 1.10"], "nearest_atoms_of_the_slab": ["O 0.00 0.00 0.00", "Si -1.12 -1.07 0.93", "H 1.39 2.77 2.38", "O -1.82 0.42 1.37", "O -0.19 -2.39 0.39", "Si 0.00 0.71 -1.46", "O -2.61 -1.90 1.12", "O 1.34 1.60 -1.60", "O 1.67 3.69 2.42", "O 4.18 -4.04 1.44", "O 2.07 -1.71 -0.98", "O 4.56 -1.95 -0.16", "O -1.31 1.67 -1.72", "O 1.78 -5.82 1.90", "Si 2.92 -5.03 0.96", "O 1.96 -4.07 0.07", "O 3.65 0.38 -1.18", "Si 1.03 -2.89 -0.56", "Si 5.34 -3.16 0.61", "Si 2.95 1.77 -1.68", "O -0.08 -0.48 -2.55"]}}, "orbital_levels_from_the_vacuum_eV": {"about": "A thin slab's edges differ from a thick crystal's, and may be those of either face. An empty level within 1.2 eV of the vacuum is left out.", "r²SCAN+rVV10": {"clean_slab_over_the_whole_zone": {"highest_filled": -8.0, "lowest_empty": -2.19}, "free_adsorbate": {"highest_filled": -6.61}, "with_the_adsorbate_on_the_mesh": {"highest_filled": -7.1, "lowest_empty": -2.17, "shares_of_those_on_the_adsorbate": [0.01, 0.97]}}, "HSE06": {"clean_slab_over_the_whole_zone": {"highest_filled": -8.93, "lowest_empty": -2.01}, "free_adsorbate": {"highest_filled": -7.54}, "with_the_adsorbate_on_the_mesh": {"highest_filled": -8.0, "lowest_empty": -1.7, "shares_of_those_on_the_adsorbate": [0.01, 0.96]}}}, "runs_below": "They are those on the slab with its adsorbate, and any that ran out of memory. The references' had like inputs, and are left out with their warnings. The first steps were stopped after six on purpose, which the DFT code can call a failure.", "run_times": ["relaxations with a learned potential, and not DFT (112 atoms): 43 s on one shared H100.", "search for poses with the learned potential PET-MAD-S 1.6.0 and D3 (112 atoms): 1,136 s on 16 vCPUs (Intel Xeon).", "r²SCAN+rVV10 first steps from several poses in the DFT code, 4 runs (112 atoms): 188 to 633 s each on 8 vCPUs (AMD EPYC, Intel Xeon).", "r²SCAN+rVV10 relaxation, 7 runs (112 atoms): 251 to 508 s each on 8 vCPUs (AMD EPYC, Intel Xeon).", "r²SCAN+rVV10 single point, 4 runs (112 atoms): 78 to 550 s each on 8 vCPUs (AMD EPYC, Intel Xeon).", "rev-vdW-DF2 and RPBE single points, 2 runs (112 atoms): 31 to 56 s each on 8 vCPUs (AMD EPYC).", "HSE06 single point, 2 runs (112 atoms): 341 to 551 s each on 8 vCPUs (Intel Xeon).", "run in the DFT code that needed more memory: 1,016 s on 8 vCPUs (Intel Xeon).", "ωB97M-V single point (112 atoms): 537 s on 16 vCPUs (AMD EPYC).", "ωB97M-V single point (112 atoms): 1,283 s on 8 vCPUs (Intel Xeon)."]}